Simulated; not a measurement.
{"material": "monolayer PtSe₂ on IrO₂(110)", "family": "contacts to monolayer semiconductors", "design": {"channel": "PtSe2", "contact": "IrO2", "face": null}, "system": "monolayer PtSe₂ on IrO₂(110)", "channel": "PtSe₂", "contact": "IrO₂", "contact_structure": "rutile", "contact_face": "(110)", "method": "One unstrained sheet on a slab of the contact, relaxed in r²SCAN+rVV10 by our DFT code, with 0.1 eV of Gaussian smearing, from a structure that the learned potential PET-MAD had chosen and relaxed. The free sheet's HSE06 band edges, with spin–orbit shifts from r²SCAN in VASP, are placed by the electrostatic potential at the sheet's innermost atoms. The values are the cells' weighted mean.", "check_against_measurements": {"summary": "Against published spectra of 18 monolayers on clean conductors (such as those of Bruix et al.), hole barriers were 0.20 eV off (root mean square, and 0.64 at worst), and the change from one channel to another 0.13 eV off, while three monolayer transistors' electron barriers (Xing et al. and Liu et al.) were 0.16 to 0.63 eV under the calculated ones. The change from one contact to another is much less sure: in those spectra it was 0.23 eV off, no better than predicting no change (0.20), and in devices, mostly of thicker flakes that were calculated as one sheet, it was 0.34 eV off against 0.42, a gain that rests on one laboratory's series, with only 5 of 14 large calculated changes measured at half their size or more. One more measured contact gave no result, as its relaxation didn't settle. A later comparison, with one spectrum each of MoSSe, WSSe, PtTe₂, phosphorene, arsenene and PbI₂ (such as that of Sakano et al.), was worse: their hole barriers were 0.38 eV off (0.73 for phosphorene), and a change of channel 0.41 eV, against 0.73 for predicting none. Beyond those, only the dichalcogenides of Mo and W, PtSe₂, InSe and GaSe were compared. The other properties, the metallic compounds and most of the other contacts weren't.", "properties": {"electron barrier": {"bar": "missed, with an error of 0.23 eV in a change of contact in spectra, against 0.20 for predicting no change, though it met the bar in devices and, over all the spectra, for a change of channel", "least_change_taken_as_resolved": "0.45 eV"}, "hole barrier": {"bar": "missed, with an error of 0.23 eV in a change of contact in spectra, against 0.20 for predicting no change, though it met the bar in devices and, over all the spectra, for a change of channel", "least_change_taken_as_resolved": "0.45 eV"}}, "failed": {"a barrier's change between two contacts, against spectra": "an error in a change of 0.23 eV, against a bar of 0.40 and 0.20 for predicting no change, though it beat that against devices"}}, "limits": "This is an ideal, clean and static contact to an undoped sheet, unlike a metal that is evaporated straight onto one. The free sheet's edges are moved rigidly, which leaves out the contact's screening of the gap and the mixing of their states. Barriers read from transistors can be far lower. Only pure Fe, Co and Ni have spin, and no charge density wave is looked for. The sheet can shift one thin slab's work function by up to about 0.3 eV.", "caution": "Some of these results are doubtful; see the notes after them.", "definitions": "The electron barrier is the sheet's conduction edge less the Fermi level, and the hole barrier the Fermi level less its valence edge. The spacing is between the two facing planes of atoms. The work of separation parts the two without letting either relax.", "free_sheet": {"structure": "1T", "lattice_A": [3.684, 3.684], "ionisation_energy_eV": 5.874, "electron_affinity_eV": 4.133}, "values": {"electron_barrier_eV": 0.846, "hole_barrier_eV": 0.896, "work_function_of_slab_underside_eV": 6.049, "vacuum_level_change_on_adding_sheet_eV": -1.187, "rigid_work_of_separation_J_per_m2": 1.078, "spacing_between_outer_planes_A": 1.611}, "cells": [{"contact_thickness": "9 planes", "contact_strains": [0.0195, 0.0098], "area_A2": 82.29, "weight": 0.5, "values": {"electron_barrier_eV": 0.851, "hole_barrier_eV": 0.891, "work_function_of_slab_underside_eV": 6.055, "vacuum_level_change_on_adding_sheet_eV": -1.188, "rigid_work_of_separation_J_per_m2": 1.08, "spacing_between_outer_planes_A": 1.611}, "largest_force_eV_per_A": 0.023, "structure_from_learned_potential": {"cell_A": [[0.0, 6.382, 0.0], [-12.896, -3.191, 0.0], [0.0, 0.0, 27.032]], "symbols": ["Pt", "Se", "Se", "Pt", "Se", "Se", "Pt", "Se", "Se", "Pt", "Se", "Se", "Pt", "Se", "Se", "Pt", "Se", "Se", "Pt", "Se", "Se", "O", "O", "O", "O", "O", "O", "O", "O", "O", "O", "O", "O", "Ir", "Ir", "Ir", "Ir", "Ir", "Ir", "Ir", "Ir", "O", "O", "O", "O", "O", "O", "O", "O", "O", "O", "O", "O", "O", "O", "O", "O", "Ir", "Ir", "Ir", "Ir", "Ir", "Ir", "Ir", "Ir", "O", "O", "O", "O", "O", "O", "O", "O", "O", "O", "O", "O", "O", "O", "O", "O", "Ir", "Ir", "Ir", "Ir", "Ir", "Ir", "Ir", "Ir", "O", "O", "O", "O"], "positions_A": [[-16.108, 1.944, 18.771], [-16.106, 4.109, 20.017], [-14.421, 3.007, 17.351], [-12.452, 1.977, 18.528], [-12.398, 4.062, 19.89], [-10.431, 3.052, 17.034], [-14.295, 5.144, 18.618], [-14.171, 7.248, 20.028], [-12.48, 6.223, 17.397], [-8.767, 1.926, 18.461], [-8.716, 4.048, 19.834], [-6.836, 3.034, 17.401], [-10.551, 5.115, 18.469], [-10.598, 7.24, 19.829], [-8.899, 6.242, 17.03], [-5.019, 1.95, 18.618], [-5.144, 4.051, 20.032], [-3.213, 3.093, 17.186], [-6.865, 5.167, 18.531], [-6.924, 7.254, 19.885], [-4.898, 6.195, 17.348], [0.082, 0.02, 15.603], [-6.52, 0.02, 15.603], [-0.116, 3.191, 15.641], [-6.34, 3.189, 15.644], [-1.988, 4.793, 14.525], [-8.432, -1.627, 14.516], [-1.991, 1.577, 14.517], [-8.434, 1.606, 14.529], [-10.909, 1.564, 14.517], [-4.46, 4.791, 14.524], [-10.908, -1.585, 14.53], [-4.457, 1.578, 14.516], [-3.225, -0.007, 14.459], [-9.617, -0.014, 14.535], [-3.223, 3.181, 14.544], [-9.725, 3.176, 14.533], [0.006, 4.809, 14.428], [-6.451, -1.572, 14.428], [-0.001, 1.577, 14.422], [-6.443, 1.576, 14.421], [0.0, 0.0, 13.223], [-6.448, 0.0, 13.223], [0.0, 3.191, 13.223], [-6.448, 3.191, 13.223], [-9.672, 3.191, 12.533], [-3.224, 0.0, 12.533], [-9.672, 0.0, 12.533], [-3.224, 3.191, 12.533], [-11.663, 1.595, 11.284], [-5.215, 4.786, 11.284], [-11.663, -1.595, 11.284], [-5.215, 1.595, 11.284], [-7.681, 1.595, 11.284], [-1.233, 4.786, 11.284], [-7.681, -1.595, 11.284], [-1.233, 1.595, 11.284], [0.0, 0.0, 11.29], [-6.448, 0.0, 11.29], [0.0, 3.191, 11.29], [-6.448, 3.191, 11.29], [-9.672, 1.595, 11.29], [-3.224, 4.786, 11.29], [-9.672, -1.595, 11.29], [-3.224, 1.595, 11.29], [-9.672, 3.191, 10.071], [-3.224, 0.0, 10.071], [-9.672, 0.0, 10.071], [-3.224, 3.191, 10.071], [-6.448, 3.191, 9.362], [-12.896, 3.191, 9.362], [-6.448, 0.0, 9.362], [-12.896, 0.0, 9.362], [-8.439, 1.595, 8.043], [-1.991, 4.786, 8.043], [-8.439, -1.595, 8.043], [-1.991, 1.595, 8.043], [-4.457, 1.595, 8.043], [-10.905, 1.595, 8.043], [-4.457, 4.786, 8.043], [-10.905, -1.595, 8.043], [-9.672, 3.191, 8.137], [-3.224, 0.0, 8.137], [-9.672, 0.0, 8.137], [-3.224, 3.191, 8.137], [-6.448, 1.595, 8.137], [-12.896, 1.595, 8.137], [-6.448, 4.786, 8.137], [-12.896, -1.595, 8.137], [-6.448, 3.191, 7.0], [-12.896, 3.191, 7.0], [-6.448, 0.0, 7.0], [-12.896, 0.0, 7.0]]}, "structure_after_dft": {"cell_A": [[0.0, 6.382, 0.0], [-12.896, -3.191, 0.0], [0.0, 0.0, 27.032]], "symbols": ["Pt", "Se", "Se", "Pt", "Se", "Se", "Pt", "Se", "Se", "Pt", "Se", "Se", "Pt", "Se", "Se", "Pt", "Se", "Se", "Pt", "Se", "Se", "O", "O", "O", "O", "O", "O", "O", "O", "O", "O", "O", "O", "Ir", "Ir", "Ir", "Ir", "Ir", "Ir", "Ir", "Ir", "O", "O", "O", "O", "O", "O", "O", "O", "O", "O", "O", "O", "O", "O", "O", "O", "Ir", "Ir", "Ir", "Ir", "Ir", "Ir", "Ir", "Ir", "O", "O", "O", "O", "O", "O", "O", "O", "O", "O", "O", "O", "O", "O", "O", "O", "Ir", "Ir", "Ir", "Ir", "Ir", "Ir", "Ir", "Ir", "O", "O", "O", "O"], "positions_A": [[-15.754, 1.864, 18.639], [-15.724, 4.023, 19.847], [-14.01, 2.92, 17.247], [-12.083, 1.871, 18.467], [-12.117, 3.973, 19.848], [-10.164, 3.003, 17.097], [-13.886, 5.065, 18.477], [-13.827, 7.163, 19.862], [-11.976, 6.107, 17.259], [-8.428, 1.847, 18.446], [-8.249, 3.926, 19.88], [-6.532, 2.951, 17.374], [-10.2, 5.043, 18.611], [-10.249, 7.196, 19.834], [-8.586, 6.134, 17.098], [-4.654, 1.86, 18.474], [-4.796, 3.935, 19.906], [-2.887, 3.009, 17.113], [-6.517, 5.078, 18.454], [-6.544, 7.161, 19.794], [-4.509, 6.13, 17.162], [0.155, 0.028, 15.568], [-6.46, 0.028, 15.591], [-0.192, 3.217, 15.562], [-6.35, 3.165, 15.607], [-1.983, 4.798, 14.481], [-8.421, -1.625, 14.481], [-1.983, 1.56, 14.468], [-8.422, 1.588, 14.494], [-10.914, 1.555, 14.475], [-4.468, 4.771, 14.474], [-10.914, -1.584, 14.493], [-4.462, 1.578, 14.478], [-3.252, -0.021, 14.475], [-9.627, -0.025, 14.508], [-3.2, 3.167, 14.542], [-9.705, 3.164, 14.54], [0.004, 4.793, 14.397], [-6.446, -1.568, 14.411], [-0.009, 1.598, 14.395], [-6.44, 1.566, 14.394], [0.0, 0.0, 13.221], [-6.448, 0.0, 13.221], [0.0, 3.191, 13.221], [-6.448, 3.191, 13.221], [-9.672, 3.191, 12.524], [-3.224, 0.0, 12.524], [-9.672, 0.0, 12.524], [-3.224, 3.191, 12.524], [-11.663, 1.595, 11.292], [-5.215, 4.786, 11.292], [-11.663, -1.595, 11.292], [-5.215, 1.595, 11.292], [-7.681, 1.595, 11.292], [-1.233, 4.786, 11.292], [-7.681, -1.595, 11.292], [-1.233, 1.595, 11.292], [0.0, 0.0, 11.296], [-6.448, 0.0, 11.296], [0.0, 3.191, 11.296], [-6.448, 3.191, 11.296], [-9.672, 1.595, 11.296], [-3.224, 4.786, 11.296], [-9.672, -1.595, 11.296], [-3.224, 1.595, 11.296], [-9.672, 3.191, 10.084], [-3.224, 0.0, 10.084], [-9.672, 0.0, 10.084], [-3.224, 3.191, 10.084], [-6.448, 3.191, 9.364], [-12.896, 3.191, 9.364], [-6.448, 0.0, 9.364], [-12.896, 0.0, 9.364], [-8.439, 1.595, 8.1], [-1.991, 4.786, 8.1], [-8.439, -1.595, 8.1], [-1.991, 1.595, 8.1], [-4.457, 1.595, 8.1], [-10.905, 1.595, 8.1], [-4.457, 4.786, 8.1], [-10.905, -1.595, 8.1], [-9.672, 3.191, 8.165], [-3.224, 0.0, 8.165], [-9.672, 0.0, 8.165], [-3.224, 3.191, 8.165], [-6.448, 1.595, 8.165], [-12.896, 1.595, 8.165], [-6.448, 4.786, 8.165], [-12.896, -1.595, 8.165], [-6.448, 3.191, 7.009], [-12.896, 3.191, 7.009], [-6.448, 0.0, 7.009], [-12.896, 0.0, 7.009]]}}, {"contact_thickness": "12 planes", "contact_strains": [0.0195, 0.0098], "area_A2": 82.29, "weight": 0.5, "values": {"electron_barrier_eV": 0.841, "hole_barrier_eV": 0.9, "work_function_of_slab_underside_eV": 6.043, "vacuum_level_change_on_adding_sheet_eV": -1.186, "rigid_work_of_separation_J_per_m2": 1.076, "spacing_between_outer_planes_A": 1.612}, "largest_force_eV_per_A": 0.024, "structure_from_learned_potential": {"cell_A": [[0.0, 6.382, 0.0], [-12.896, -3.191, 0.0], [0.0, 0.0, 30.199]], "symbols": ["Pt", "Se", "Se", "Pt", "Se", "Se", "Pt", "Se", "Se", "Pt", "Se", "Se", "Pt", "Se", "Se", "Pt", "Se", "Se", "Pt", "Se", "Se", "O", "O", "O", "O", "O", "O", "O", "O", "O", "O", "O", "O", "Ir", "Ir", "Ir", "Ir", "Ir", "Ir", "Ir", "Ir", "O", "O", "O", "O", "O", "O", "O", "O", "O", "O", "O", "O", "O", "O", "O", "O", "Ir", "Ir", "Ir", "Ir", "Ir", "Ir", "Ir", "Ir", "O", "O", "O", "O", "O", "O", "O", "O", "O", "O", "O", "O", "O", "O", "O", "O", "Ir", "Ir", "Ir", "Ir", "Ir", "Ir", "Ir", "Ir", "O", "O", "O", "O", "O", "O", "O", "O", "Ir", "Ir", "Ir", "Ir", "Ir", "Ir", "Ir", "Ir", "O", "O", "O", "O", "O", "O", "O", "O", "O", "O", "O", "O"], "positions_A": [[-16.108, 1.942, 21.94], [-16.106, 4.109, 23.185], [-14.42, 3.006, 20.521], [-12.451, 1.976, 21.697], [-12.397, 4.061, 23.057], [-10.43, 3.051, 20.197], [-14.295, 5.143, 21.787], [-14.171, 7.247, 23.197], [-12.481, 6.222, 20.564], [-8.767, 1.925, 21.624], [-8.717, 4.046, 22.998], [-6.835, 3.033, 20.568], [-10.551, 5.113, 21.632], [-10.596, 7.239, 22.993], [-8.9, 6.241, 20.193], [-5.019, 1.949, 21.785], [-5.144, 4.049, 23.199], [-3.212, 3.093, 20.352], [-6.864, 5.165, 21.698], [-6.925, 7.252, 23.051], [-4.897, 6.194, 20.516], [0.082, 0.021, 18.772], [-6.52, 0.02, 18.772], [-0.118, 3.191, 18.809], [-6.34, 3.189, 18.811], [-1.989, 4.794, 17.688], [-8.433, -1.626, 17.679], [-1.992, 1.578, 17.679], [-8.434, 1.606, 17.692], [-10.909, 1.564, 17.682], [-4.46, 4.792, 17.688], [-10.908, -1.585, 17.695], [-4.457, 1.579, 17.68], [-3.226, -0.006, 17.618], [-9.618, -0.014, 17.696], [-3.224, 3.182, 17.705], [-9.725, 3.176, 17.694], [0.006, 4.81, 17.597], [-6.451, -1.571, 17.596], [-0.002, 1.577, 17.59], [-6.444, 1.576, 17.589], [0.0, 0.0, 16.393], [-6.448, 0.0, 16.393], [0.0, 3.191, 16.393], [-6.448, 3.191, 16.393], [-9.672, 3.191, 15.69], [-3.224, 0.0, 15.69], [-9.672, 0.0, 15.69], [-3.224, 3.191, 15.69], [-11.663, 1.595, 14.46], [-5.215, 4.786, 14.46], [-11.663, -1.595, 14.46], [-5.215, 1.595, 14.46], [-7.681, 1.595, 14.46], [-1.233, 4.786, 14.46], [-7.681, -1.595, 14.46], [-1.233, 1.595, 14.46], [0.0, 0.0, 14.464], [-6.448, 0.0, 14.464], [0.0, 3.191, 14.464], [-6.448, 3.191, 14.464], [-9.672, 1.595, 14.464], [-3.224, 4.786, 14.464], [-9.672, -1.595, 14.464], [-3.224, 1.595, 14.464], [-9.672, 3.191, 13.246], [-3.224, 0.0, 13.246], [-9.672, 0.0, 13.246], [-3.224, 3.191, 13.246], [-6.448, 3.191, 12.51], [-12.896, 3.191, 12.51], [-6.448, 0.0, 12.51], [-12.896, 0.0, 12.51], [-8.439, 1.595, 11.282], [-1.991, 4.786, 11.282], [-8.439, -1.595, 11.282], [-1.991, 1.595, 11.282], [-4.457, 1.595, 11.282], [-10.905, 1.595, 11.282], [-4.457, 4.786, 11.282], [-10.905, -1.595, 11.282], [-9.672, 3.191, 11.287], [-3.224, 0.0, 11.287], [-9.672, 0.0, 11.287], [-3.224, 3.191, 11.287], [-6.448, 1.595, 11.287], [-12.896, 1.595, 11.287], [-6.448, 4.786, 11.287], [-12.896, -1.595, 11.287], [-6.448, 3.191, 10.074], [-12.896, 3.191, 10.074], [-6.448, 0.0, 10.074], [-12.896, 0.0, 10.074], [-3.224, 3.191, 9.362], [-9.672, 3.191, 9.362], [-3.224, 0.0, 9.362], [-9.672, 0.0, 9.362], [-6.448, 3.191, 8.137], [-12.896, 3.191, 8.137], [-6.448, 0.0, 8.137], [-12.896, 0.0, 8.137], [-3.224, 1.595, 8.137], [-9.672, 1.595, 8.137], [-3.224, 4.786, 8.137], [-9.672, -1.595, 8.137], [-5.215, 1.595, 8.044], [-11.663, 1.595, 8.044], [-5.215, 4.786, 8.044], [-11.663, -1.595, 8.044], [-1.233, 1.595, 8.044], [-7.681, 1.595, 8.044], [-1.233, 4.786, 8.044], [-7.681, -1.595, 8.044], [-3.224, 3.191, 7.0], [-9.672, 3.191, 7.0], [-3.224, 0.0, 7.0], [-9.672, 0.0, 7.0]]}, "structure_after_dft": {"cell_A": [[0.0, 6.382, 0.0], [-12.896, -3.191, 0.0], [0.0, 0.0, 30.199]], "symbols": ["Pt", "Se", "Se", "Pt", "Se", "Se", "Pt", "Se", "Se", "Pt", "Se", "Se", "Pt", "Se", "Se", "Pt", "Se", "Se", "Pt", "Se", "Se", "O", "O", "O", "O", "O", "O", "O", "O", "O", "O", "O", "O", "Ir", "Ir", "Ir", "Ir", "Ir", "Ir", "Ir", "Ir", "O", "O", "O", "O", "O", "O", "O", "O", "O", "O", "O", "O", "O", "O", "O", "O", "Ir", "Ir", "Ir", "Ir", "Ir", "Ir", "Ir", "Ir", "O", "O", "O", "O", "O", "O", "O", "O", "O", "O", "O", "O", "O", "O", "O", "O", "Ir", "Ir", "Ir", "Ir", "Ir", "Ir", "Ir", "Ir", "O", "O", "O", "O", "O", "O", "O", "O", "Ir", "Ir", "Ir", "Ir", "Ir", "Ir", "Ir", "Ir", "O", "O", "O", "O", "O", "O", "O", "O", "O", "O", "O", "O"], "positions_A": [[-15.717, 1.86, 21.773], [-15.683, 4.021, 22.978], [-13.971, 2.915, 20.381], [-12.045, 1.869, 21.599], [-12.084, 3.97, 22.984], [-10.13, 3.003, 20.235], [-13.845, 5.062, 21.606], [-13.791, 7.16, 22.992], [-11.93, 6.104, 20.385], [-8.387, 1.848, 21.585], [-8.207, 3.927, 23.017], [-6.495, 2.946, 20.506], [-10.166, 5.043, 21.756], [-10.211, 7.2, 22.968], [-8.548, 6.13, 20.245], [-4.612, 1.855, 21.602], [-4.769, 3.929, 23.035], [-2.851, 3.007, 20.245], [-6.485, 5.075, 21.585], [-6.502, 7.156, 22.926], [-4.464, 6.127, 20.288], [0.166, 0.028, 18.7], [-6.453, 0.028, 18.724], [-0.185, 3.218, 18.698], [-6.387, 3.164, 18.737], [-1.982, 4.797, 17.615], [-8.421, -1.622, 17.611], [-1.981, 1.558, 17.602], [-8.423, 1.586, 17.623], [-10.912, 1.556, 17.606], [-4.468, 4.768, 17.607], [-10.912, -1.584, 17.621], [-4.463, 1.579, 17.612], [-3.253, -0.022, 17.61], [-9.63, -0.024, 17.632], [-3.197, 3.165, 17.672], [-9.701, 3.164, 17.671], [0.006, 4.792, 17.529], [-6.445, -1.566, 17.542], [-0.006, 1.599, 17.528], [-6.442, 1.565, 17.525], [0.0, 0.0, 16.354], [-6.448, 0.0, 16.354], [0.0, 3.191, 16.354], [-6.448, 3.191, 16.354], [-9.672, 3.191, 15.656], [-3.224, 0.0, 15.656], [-9.672, 0.0, 15.656], [-3.224, 3.191, 15.656], [-11.663, 1.595, 14.438], [-5.215, 4.786, 14.438], [-11.663, -1.595, 14.438], [-5.215, 1.595, 14.438], [-7.681, 1.595, 14.438], [-1.233, 4.786, 14.438], [-7.681, -1.595, 14.438], [-1.233, 1.595, 14.438], [0.0, 0.0, 14.438], [-6.448, 0.0, 14.438], [0.0, 3.191, 14.438], [-6.448, 3.191, 14.438], [-9.672, 1.595, 14.438], [-3.224, 4.786, 14.438], [-9.672, -1.595, 14.438], [-3.224, 1.595, 14.438], [-9.672, 3.191, 13.236], [-3.224, 0.0, 13.236], [-9.672, 0.0, 13.236], [-3.224, 3.191, 13.236], [-6.448, 3.191, 12.493], [-12.896, 3.191, 12.493], [-6.448, 0.0, 12.493], [-12.896, 0.0, 12.493], [-8.439, 1.595, 11.283], [-1.991, 4.786, 11.283], [-8.439, -1.595, 11.283], [-1.991, 1.595, 11.283], [-4.457, 1.595, 11.283], [-10.905, 1.595, 11.283], [-4.457, 4.786, 11.283], [-10.905, -1.595, 11.283], [-9.672, 3.191, 11.287], [-3.224, 0.0, 11.287], [-9.672, 0.0, 11.287], [-3.224, 3.191, 11.287], [-6.448, 1.595, 11.287], [-12.896, 1.595, 11.287], [-6.448, 4.786, 11.287], [-12.896, -1.595, 11.287], [-6.448, 3.191, 10.081], [-12.896, 3.191, 10.081], [-6.448, 0.0, 10.081], [-12.896, 0.0, 10.081], [-3.224, 3.191, 9.36], [-9.672, 3.191, 9.36], [-3.224, 0.0, 9.36], [-9.672, 0.0, 9.36], [-6.448, 3.191, 8.161], [-12.896, 3.191, 8.161], [-6.448, 0.0, 8.161], [-12.896, 0.0, 8.161], [-3.224, 1.595, 8.161], [-9.672, 1.595, 8.161], [-3.224, 4.786, 8.161], [-9.672, -1.595, 8.161], [-5.215, 1.595, 8.096], [-11.663, 1.595, 8.096], [-5.215, 4.786, 8.096], [-11.663, -1.595, 8.096], [-1.233, 1.595, 8.096], [-7.681, 1.595, 8.096], [-1.233, 4.786, 8.096], [-7.681, -1.595, 8.096], [-3.224, 3.191, 7.005], [-9.672, 3.191, 7.005], [-3.224, 0.0, 7.005], [-9.672, 0.0, 7.005]]}}], "notes_on_the_results": {"notes": ["the sheet is chemically bound, by over 1 J/m², so mixed states may lie in its gap, and the barriers only say where the free sheet's edges would lie"]}, "run_times": ["starting structure from the learned potential PET-MAD, 2 runs (93 to 117 atoms): 96 s each on 16 vCPUs (AMD EPYC).", "r²SCAN+rVV10 relaxation in our DFT code (93 atoms): 5,063 s on 16 vCPUs (Intel Xeon).", "r²SCAN+rVV10 single point in our DFT code, 2 runs (93 to 117 atoms): 130 to 179 s each on 60 vCPUs (AMD EPYC).", "r²SCAN+rVV10 single points on the whole and its two parts in our DFT code (93 atoms): 403 s on 16 vCPUs (Intel Xeon).", "r²SCAN+rVV10 relaxation in our DFT code (117 atoms): 2,961 s on 60 vCPUs (AMD EPYC).", "r²SCAN+rVV10 single points on the whole and its two parts in our DFT code (117 atoms): 266 s on 60 vCPUs (AMD EPYC)."]}